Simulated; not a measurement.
{"formula": "In2TeSe2", "space_group": "I4_1md", "property": "Seebeck coefficient against doping and temperature", "of": {"carriers": "holes"}, "method": {"name": "Boltzmann equation at a constant relaxation time, on HSE06's bands with spin–orbit coupling, as our own script fitted them to its levels and r²SCAN's", "program": "The DFT code and BoltzTraP2 26.3.1"}, "notes": ["BoltzTraP2 interpolated the bands from 47 k-points that symmetry leaves distinct, and misses further points near the edges by about 1 meV.", "Each mass is that of one parabolic band with as many holes and the same conductivity or Seebeck coefficient.", "The values without an axis are for grains of all orientations side by side.", "While one sign of carrier conducts, the coefficient depends on how the relaxation time changes with energy, and not on its length. The second set of values has scattering in proportion to the density of states, which in doped crystals missed measurements by more, nearly always falling short, and sometimes had the wrong sign.", "Doping only moves the Fermi level in the static crystal's bands, which is crude at 10²¹ per cm³. Phonon drag and polarons are left out, and whether the crystal can be so doped or so heated isn't calculated.", "The remaining notes are on the crystal's structure and ground state.", "The gap in r²SCAN+rVV10 is typically 20 to 30% too narrow, by our tests.", "With spin–orbit coupling a gap in r²SCAN+rVV10 is usually too narrow, so it needn't be nearer the real one than the gap without."], "caution": "Some of these results are doubtful; see the notes after them.", "structure": {"cell": {"a": 7.698, "c": 11.441}, "sites": [["In", "8b", 0, 0.2301, 0], ["Te", "4a", 0, 0, 0.5944], ["Se", "8b", 0, 0.2458, 0.2265]], "relaxed_in": "r²SCAN+rVV10", "starting_structure": "a calculated one, made by putting other elements into a structure from the Materials Project or the Crystallography Open Database and relaxing it with the learned potential PET-OMat"}, "values": {"net_doping_per_cm3": [1e+18, 1e+19, 1e+20, 1e+21], "seebeck_coefficient_microvolt_per_K": {"300 K": [434, 244, 102, 59], "600 K": [574, 379, 204, 90], "900 K": [662, 464, 275, 119]}, "seebeck_coefficient_with_scattering_by_density_of_states_microvolt_per_K": {"300 K": [356, 166, 21, -21], "600 K": [472, 276, 95, -17], "900 K": [553, 356, 164, 15]}, "seebeck_coefficient_by_axis_microvolt_per_K": {"a": {"300 K": [428, 237, 92, 53], "600 K": [560, 364, 190, 86], "900 K": [650, 453, 265, 118]}, "c": {"300 K": [472, 283, 144, 68], "600 K": [627, 431, 250, 99], "900 K": [694, 496, 302, 121]}}, "conductivity_over_relaxation_time_1e18_per_ohm_m_s": {"300 K": [0.037, 0.35, 2.4, 11], "600 K": [0.021, 0.2, 1.7, 9.1], "900 K": [0.012, 0.12, 1.1, 7.3]}, "conductivity_over_relaxation_time_by_axis_1e18_per_ohm_m_s": {"a": {"300 K": [0.048, 0.45, 2.9, 10], "600 K": [0.024, 0.24, 1.9, 9.0], "900 K": [0.014, 0.14, 1.2, 7.5]}, "c": {"300 K": [0.016, 0.16, 1.4, 12], "600 K": [0.013, 0.13, 1.2, 9.2], "900 K": [0.0096, 0.096, 0.92, 7.0]}}, "fermi_level_below_the_valence_band_top_eV": {"300 K": [-0.07, 0.0, 0.09, 0.23], "600 K": [-0.22, -0.1, 0.03, 0.21], "900 K": [-0.41, -0.23, -0.05, 0.17]}, "conductivity_mass_in_electron_masses": {"300 K": [0.75, 0.8, 1.2, 2.6], "600 K": [1.4, 1.4, 1.7, 3.1], "900 K": [2.3, 2.3, 2.5, 3.8]}, "seebeck_mass_in_electron_masses": {"300 K": [0.63, 0.65, 0.8, 2.0], "600 K": [0.93, 0.95, 1.1, 1.6], "900 K": [1.2, 1.2, 1.3, 1.5]}, "highest_power_factor_over_relaxation_time_1e10_W_per_m_K2_s": {"300 K": 3.7, "600 K": 8.4, "900 K": 12}, "doping_at_that_power_factor_per_cm3": {"300 K": 1e+21, "600 K": 4e+20, "900 K": 5e+20}, "seebeck_coefficient_at_that_power_factor_microvolt_per_K": {"300 K": 59, "600 K": 126, "900 K": 167}, "with_a_coefficient_of_at_least_100_microvolt_per_K": {"highest_power_factor_over_relaxation_time_1e10_W_per_m_K2_s": {"300 K": 2.6}, "doping_at_that_power_factor_per_cm3": {"300 K": 4e+19}, "seebeck_coefficient_at_that_power_factor_microvolt_per_K": {"300 K": 143}}, "gap_of_these_bands_eV": 2.02}, "ground_state": {"method": "r²SCAN+rVV10", "program": "dft", "energy_above_hull_meV_per_atom": 9, "magnetic_order": "none"}, "notes_on_the_results": {"notes": ["The bands are r²SCAN's, corrected by a fit to HSE06's own levels at 35 k-points. Near the edges the fit misses a point that is left out of it by about 3 meV, on average.", "The bands have a gap of 2.02 eV, against a gap of 1.65 eV in r²SCAN with spin–orbit coupling.", "Within 0.3 eV of their top, the valence bands have maxima at Γ (one valley) and at Γ (one valley, 0.20 eV lower).", "The highest power factor is sought among the dopings of 10¹⁷ to 10²¹ per cm³ that give the coefficient the carriers' own sign, and leave the Fermi level within 0.5 eV of the gap. At 300 K its coefficient is under 100 μV/K in size, so the carriers' own conduction of heat would leave a poor thermoelectric."], "on_the_method": {"known_error": "In our only tests with gaps over 1 eV in r²SCAN, on three oxides and TiCoSb, whose gaps reach 2.2 eV, it fell short of all 14 measured coefficients, typically by a third."}}, "run_times": {"this_property": ["r²SCAN single point, 2 runs (10 atoms): 5 s (3×3×3 k-mesh) and 22 s (5×5×5 k-mesh) on 4 vCPUs.", "r²SCAN single point with band energies (10 atoms, 3×3×3 k-mesh, bands at 42 k-points): 10 s on 16 vCPUs (Intel Xeon).", "r²SCAN single point with band energies (10 atoms, 3×3×3 k-mesh, bands at 3 k-points): 6 s on 4 vCPUs (AMD EPYC 9R45).", "r²SCAN+SOC single point with band energies, 3 runs (10 atoms, 3×3×3 k-mesh): from 22 s (bands at 15 k-points) to 32 s (bands at 31 k-points) on 16 vCPUs (AMD EPYC), summing to 77 s.", "r²SCAN+SOC single point with band energies, 3 runs (10 atoms, 3×3×3 k-mesh): from 37 s (bands at 4 k-points) to 48 s (bands at 5 k-points) on 4 vCPUs (AMD EPYC), summing to 2.1 min.", "Gaussian-process model of a hybrid's correction to the bands, 3 runs: 1 s each on 4 vCPUs (AMD EPYC), summing to 3 s.", "HSE06+SOC single point with band energies, 3 runs (10 atoms, 16 k-points, light settings): from 2.1 min to 3.8 min (both of those: bands at 9 k-points) on 32 vCPUs (AMD EPYC), summing to 8.8 min.", "BoltzTraP2, band interpolation and Boltzmann transport (10 atoms, 16 bands, 47 irreducible k-points): 5 s on 4 vCPUs (AMD EPYC).", "BoltzTraP2, band interpolation and search for valleys (10 atoms, 16 bands, 47 irreducible k-points): 5 s on 4 vCPUs (AMD EPYC).", "Together these used 5.3 vCPU-hours."]}}